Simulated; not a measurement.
{"formula": "InP", "space_group": "F-43m", "property": "a dopant's or impurity's charge states, levels and formation energy", "of": {"defect": "interstitial C"}, "series": ["Guests between the atoms in InP (F-43m)", "C between the atoms in different crystals"], "results": {"r²SCAN+rVV10": {"method": {"name": "r²SCAN+rVV10 supercell at one k-point, searched from several starting structures in PBEsol, corrected for its size, and set against HSE06's band edges", "program": "VASP 6.6.1 for the supercells and the alignment of the band edges, and our DFT code for the host's permittivities, gap in HSE06 and competing phases, with our own scripts for the search, the relaxations and the size correction", "known_error": "As it's run here, against 10 measured levels of interstitials (all in Si or Ge), this method was 0.08 eV off on average, or 7% of the gap (18% at worst), where guessing mid-gap is 27% off. Any that it didn't find in the gap (2) count as at its edge. That passed our mark. The tests of the method as it's run here weren't blind: the calculation, and our rules for which values count, were refined after results on those cases had been seen, though nothing was fitted to them. Formation energies were checked only for 8 interstitial 3d metals in Si, and were 0.43 eV (16%) from measured ones on average, and mostly too low.", "formation_energies": "They are VASP's, all raised by 0.03 eV, which is our DFT code's difference from it on single points at a charge of +2, each with its own elements. That is because VASP's PAW files here are lighter."}, "values": {"host_band_gap_in_HSE06_eV": 1.42, "stable_charges": null, "transition_levels": [{"charges": "+2/+1", "above_valence_band_eV": null, "below_conduction_band_eV": null}, {"charges": "+1/0", "above_valence_band_eV": null, "below_conduction_band_eV": null}], "formation_energy_with_fermi_level_at_valence_band_top_eV": {"+4": 3.98, "+3": 3.89, "+2": 3.58, "+1": null, "0": 4.63, "-1": 6.08}, "formation_energy_with_fermi_level_in_mid_gap_eV": null, "growth_for_these_energies": {"favours_the_defect": "most", "chemical_potentials_from_elements_at_0_K_eV": {"C": 0.0}, "in_equilibrium_with": ["elemental C"]}, "unpaired_electrons": {"+2": 0, "+1": 1, "0": 2}}, "bader_charges": {"method": "Bader's partition of r²SCAN+rVV10's density in our DFT code, on VASP's structures and spins, in units of e. They are usually much smaller than formal charges.", "by_the_cell's_charge": {"+2": {"guest": -1.54, "nearest_neighbours": [{"element": "P", "count": 1, "mean_charge": 0.84, "in_the_perfect_crystal": -0.97}]}, "0": {"guest": -1.56, "nearest_neighbours": [{"element": "P", "count": 1, "mean_charge": 0.28, "in_the_perfect_crystal": -0.97}]}}}, "second_code": {"method": "Our DFT code repeated the stable states in r²SCAN+rVV10 as single points on VASP's structures and spins, with its own PAW files and its own energies of the elements. It then searched each for a lower electronic state, with the spin free and the atoms held. The structures, the band edges, any change in a larger supercell and any hydrogen-like estimate are taken from the first calculation, so those aren't checked. For a localised carrier only the closed shell at its structure was repeated, since its energy is taken from that.", "search_by_charge": {"+2": "It found no state more than 0.05 eV lower.", "0": "It found no state more than 0.05 eV lower."}}}, "HSE06": {"method": {"name": "HSE06 supercell at one k-point, with the atoms relaxed from where r²SCAN+rVV10 left them after a search in PBEsol, and corrected for its size", "program": "Our DFT code, after the semilocal runs in VASP 6.6.1, with our own scripts for the search, the relaxations and the size correction", "known_error": "As it's run here, against 9 measured levels of interstitials (all in Si or Ge), this method was 0.13 eV off on average, or 12% of the gap (28% at worst), where guessing mid-gap is 26% off. Any that it didn't find in the gap (2) count as at its edge. That missed our pass mark, since it lacked over a fifth of the levels. It gave no value for 1 more. The tests of the method as it's run here weren't blind: the calculation, and our rules for which values count, were refined after results on those cases had been seen, though nothing was fitted to them."}, "values": {"host_band_gap_eV": 1.41, "stable_charges": [2, 1, 0], "transition_levels": [{"charges": "+2/+1", "above_valence_band_eV": 0.32, "below_conduction_band_eV": 1.09}, {"charges": "+1/0", "above_valence_band_eV": 0.83, "below_conduction_band_eV": 0.59}], "capture_of_a_carrier": {"charge_before": 0, "captures": "hole", "zero_phonon_line_eV": 0.83, "relaxation_energy_eV": 0.41, "mean_phonon_energy_meV": null, "huang_rhys_factor": null, "classical_barrier_to_nonradiative_capture_eV": null, "emission_peak_if_radiative_eV": 0.42, "emission_width_at_300_K_eV": null}}}, "DD-RSH-CAM": {"method": {"name": "DD-RSH-CAM supercell at one k-point, with the atoms relaxed from where r²SCAN+rVV10 left them after a search in PBEsol, and corrected for its size", "program": "Our DFT code, after the semilocal runs in VASP 6.6.1, with our own scripts for the search, the relaxations and the size correction", "known_error": "As it's run here, against 9 measured levels of interstitials (all in Si or Ge), this method was 0.23 eV off on average, or 20% of the gap (54% at worst), and mostly too high, where guessing mid-gap is 26% off. Any that it didn't find in the gap (2) count as at its edge. That missed our pass mark, since it lacked over a fifth of the levels. It gave no value for 1 more. The tests of the method as it's run here weren't blind: the calculation, and our rules for which values count, were refined after results on those cases had been seen, though nothing was fitted to them."}, "values": {"host_band_gap_eV": 1.45, "stable_charges": [2, 1, 0], "transition_levels": [{"charges": "+2/+1", "above_valence_band_eV": 0.36, "below_conduction_band_eV": 1.09}, {"charges": "+1/0", "above_valence_band_eV": 0.91, "below_conduction_band_eV": 0.54}], "capture_of_a_carrier": {"charge_before": 0, "captures": "hole", "zero_phonon_line_eV": 0.91, "mean_phonon_energy_meV": null, "huang_rhys_factor": null, "classical_barrier_to_nonradiative_capture_eV": null, "emission_peak_if_radiative_eV": 0.48, "emission_width_at_300_K_eV": null}}}}, "formation_energy_from_the_elements_in_mid_gap": {"about": "The guest comes from its element at 0 K, and any atom that it replaces returns to its own, so no compound limits their chemical potentials. The Fermi level is in the middle of HSE06's gap, and each method has its own lowest charge there. The elements have r²SCAN's structures and magnetic orders in each method, but for weak moments and moves worth under 0.05 eV, and any change that r²SCAN found in a larger supercell is added in each. Unless it's noted otherwise, the r²SCAN and rev-vdW-DF2 values are VASP's, shifted by our DFT code's difference from it on single points in r²SCAN. The HSE06 value comes from the same code and supercells as its levels, with no dispersion forces. The rev-vdW-DF2 value comes from single points in VASP on r²SCAN's structures and spins, at each charge within 0.5 eV of the lowest in r²SCAN. HSE06's and rev-vdW-DF2's formation energies haven't been checked against measurements.", "r²SCAN+rVV10": {"no_value": "It isn't settled in this method."}, "HSE06": {"program": "our DFT code", "charge": 1, "energy_eV": 4.77, "by_charge_with_fermi_level_at_valence_band_top_eV": {"+2": 3.75, "+1": 4.07, "0": 4.89}}, "rev-vdW-DF2": {"no_value": "It isn't settled in this method."}}, "explaining_quantities": {"about": "These are for the first supercell, and the charges that came out stable, except those whose energy is only an estimate. Each functional relaxes from the last one's structure, and stops once it's predicted to gain under 8 meV more (16 in r²SCAN, after its first step), so distances may be a few hundredths of an Å off its own minimum, or still the last one's. One k-point can split bonds that should be equal, by as much as 6% for a soft centre in a narrow gap, and so a splitting of that size doesn't show a real distortion. A guest's move off its site may be false too. Orbitals are Kohn–Sham ones at the supercell's one k-point, which misses the band edges, and count from that functional's own valence-band top with no correction for the cell's charge, so they aren't transition levels. The nearest atoms needn't all be bonded.", "host_band_edges_on_r²SCAN+rVV10's_structure_with_the_mean_potentials_aligned": {"r²SCAN+rVV10": {"valence_band_top_eV": 0.0, "conduction_band_bottom_eV": 1.07}, "HSE06": {"valence_band_top_eV": -0.24, "conduction_band_bottom_eV": 1.18}}, "host_static_permittivity_in_r²SCAN_principal_values": [12.5, 12.5, 12.5], "r²SCAN+rVV10": {"moments_and_shares": "within VASP's atomic spheres", "by_charge": {"+2": {"is_settled": false, "nearest_atoms_Å": {"P": [1.6], "In": [2.21, 2.83, 3.25]}, "largest_move_of_a_host_atom_Å": 1.22, "the_cell's_moment_μB": 0, "highest_filled_orbital": {"eV": -0.21, "percent_on_the_guest": 0}, "lowest_empty_orbital": {"eV": 1.15, "percent_on_the_guest": 31}}, "+1": {"is_settled": false, "nearest_atoms_Å": {"P": [1.65], "In": [2.21, 2.28, 3.41]}, "largest_move_of_a_host_atom_Å": 1.15, "percent_of_the_trapped_carrier_on_the_guest": 15}, "0": {"is_settled": false, "nearest_atoms_Å": {"P": [1.7], "In": [2.14, 2.24, 3.28]}, "largest_move_of_a_host_atom_Å": 0.95, "the_cell's_moment_μB": 2, "moment_on_the_guest_μB": 0.48, "highest_filled_orbital": {"eV": 0.55, "percent_on_the_guest": 25}, "lowest_empty_orbital": {"eV": 1.47, "percent_on_the_guest": 14}}}}, "HSE06": {"moments_and_shares": "Hirshfeld's and Voronoi's, in our DFT code", "by_charge": {"+2": {"nearest_atoms_Å": {"P": [1.6], "In": [2.21, 2.84, 3.25]}, "largest_move_of_a_host_atom_Å": 1.23, "the_cell's_moment_μB": 0, "highest_filled_orbital": {"eV": -0.26, "percent_on_the_guest": 1}, "lowest_empty_orbital": {"eV": 1.69, "percent_on_the_guest": 26}}, "+1": {"nearest_atoms_Å": {"P": [1.75, 1.76], "In": [2.12, 3.48]}, "largest_move_of_a_host_atom_Å": 1.03, "the_cell's_moment_μB": 1, "moment_on_the_guest_μB": 0.45, "highest_filled_orbital": {"eV": 0.21, "percent_on_the_guest": 26}, "lowest_empty_orbital": {"eV": 1.67, "percent_on_the_guest": 33}}, "0": {"nearest_atoms_Å": {"P": [1.7], "In": [2.13, 2.23, 3.34]}, "largest_move_of_a_host_atom_Å": 0.88, "the_cell's_moment_μB": 2, "moment_on_the_guest_μB": 0.72, "highest_filled_orbital": {"eV": 0.52, "percent_on_the_guest": 20}, "lowest_empty_orbital": {"eV": 1.99, "percent_on_the_guest": 15}}}}, "DD-RSH-CAM": {"moments_and_shares": "Hirshfeld's and Voronoi's, in our DFT code", "by_charge": {"+2": {"nearest_atoms_Å": {"P": [1.6], "In": [2.21, 2.84, 3.24]}, "largest_move_of_a_host_atom_Å": 1.24, "the_cell's_moment_μB": 0, "highest_filled_orbital": {"eV": -0.26, "percent_on_the_guest": 1}, "lowest_empty_orbital": {"eV": 1.77, "percent_on_the_guest": 25}}, "+1": {"nearest_atoms_Å": {"P": [1.74, 1.76], "In": [2.12, 3.49]}, "largest_move_of_a_host_atom_Å": 1.04, "the_cell's_moment_μB": 1, "moment_on_the_guest_μB": 0.46, "highest_filled_orbital": {"eV": 0.2, "percent_on_the_guest": 25}, "lowest_empty_orbital": {"eV": 1.82, "percent_on_the_guest": 30}}, "0": {"nearest_atoms_Å": {"P": [1.7], "In": [2.14, 2.24, 3.29]}, "largest_move_of_a_host_atom_Å": 0.93, "the_cell's_moment_μB": 2, "moment_on_the_guest_μB": 0.74, "highest_filled_orbital": {"eV": 0.53, "percent_on_the_guest": 20}, "lowest_empty_orbital": {"eV": 2.06, "percent_on_the_guest": 15}}}}}, "structure": {"host": {"relaxed_in": "r²SCAN+rVV10", "relaxed_by": "our DFT code", "cell": {"a": 5.886}, "sites": [["In", "4a", 0, 0, 0], ["P", "4c", 0.25, 0.25, 0.25]], "starting_structure": "a measured one from the Crystallography Open Database"}, "defect_in_r²SCAN+rVV10": {"supercell_vectors_Å": [[-8.829, 0.0, 8.829], [0.0, 8.829, 8.829], [-8.829, 8.829, 0.0]], "the_16_nearest_atoms_from_the_guest_by_charge_Å": {"+2, not settled": [["P", -0.83, 1.1, -0.81], ["In", 1.32, -1.17, 1.34], ["In", -1.77, -1.35, -1.76], ["In", 1.64, 2.1, -1.86], ["In", -1.89, 2.11, 1.66], ["P", 2.78, -2.58, -0.16], ["P", -0.18, -2.58, 2.8], ["P", 2.76, 0.37, 2.78], ["P", -0.08, -2.62, -3.08], ["P", -3.09, -2.61, -0.07], ["P", 2.84, 0.31, -3.09], ["P", -3.11, 0.31, 2.86], ["P", 2.84, 3.33, -0.08], ["P", -0.09, 3.34, 2.86], ["P", -3.12, 0.35, -3.1], ["P", -0.14, 3.35, -3.13]], "+1, not settled": [["P", -0.41, 1.55, -0.41], ["In", 1.43, -0.91, 1.43], ["In", -1.41, -1.09, -1.41], ["In", 1.79, 2.37, -1.68], ["In", -1.69, 2.38, 1.79], ["P", 2.94, -2.35, -0.01], ["P", -0.02, -2.35, 2.94], ["P", 0.09, -2.42, -2.93], ["P", -2.93, -2.42, 0.09], ["P", -2.86, 0.5, -2.85], ["P", 2.91, 0.56, 2.92], ["P", 2.99, 0.56, -2.92], ["P", -2.93, 0.57, 2.99], ["In", 1.53, -3.89, -1.45], ["In", -1.46, -3.89, 1.53], ["P", 0.02, 3.61, -2.99]], "0, not settled": [["P", -1.56, -0.31, 0.58], ["In", 0.78, 1.47, -1.35], ["In", 0.9, -1.38, 1.52], ["In", -2.53, -1.53, -1.41], ["In", -2.53, 1.69, 1.76], ["P", 2.17, 0.01, -2.85], ["P", 2.12, 2.98, 0.15], ["P", 2.22, -2.94, 0.06], ["P", 2.18, 0.11, 3.1], ["P", -0.84, -2.85, -2.78], ["P", -0.76, 2.94, -2.78], ["P", -0.73, -2.83, 2.98], ["In", 3.67, -1.43, -1.4], ["In", 3.64, 1.57, 1.61], ["P", -0.83, 3.02, 3.08], ["In", 0.64, -1.4, -4.28]]}}}, "notes": {"on all the methods": ["Charges from +4 to −2 were calculated, in a supercell of 54 atoms whose images lie 12.5 Å apart. There, at one mean-value k-point, away from Γ, VASP relaxed 150 defect structures with PBEsol, and then, with r²SCAN+rVV10, the best at each charge that the defect held. A relaxation stops, often at its first step in the second functional, once it is predicted to gain under 4 meV more in the first or 8 meV in the second (16 after its first step), and that gain is counted. One that runs out of steps may have up to 50 meV left. The size correction (after Kumagai and Oba) uses a static permittivity of 12.5. Of the structures in PBEsol, 84 began from random places, at charges of +4, +3, +2, +1, 0, −1 and −2, and 17 of these came to no usable end. Where PBEsol left other forms near the best there, the lowest few were relaxed in r²SCAN+rVV10 too. Last, eight in PBEsol began from the best structure of a nearby charge. That stage, with its finds carried to nearby charges, lowered the first supercell's own state by 0.19 eV at +3, 0.38 eV at +1, 0.06 eV at 0 and 0.07 eV at −1.", "With r²SCAN+rVV10, VASP also ran the states that are stable or nearly so in a larger supercell, of 128 atoms whose images lie 16.6 Å apart, but not every run there finished and came to rest. So they all keep the first cell's energies.", "Only its likeliest places and some random ones were calculated, so a lower one may have been missed.", "A guest that takes a host atom's site, and leaves that atom between the others, can count as this defect too, but the search often misses such forms. The values aren't compared with those of the two as separate defects, which may cost less.", "Only the nearest neighbours are listed, so longer bonds may be left out.", "Every value leaves out spin–orbit coupling, which in r²SCAN+rVV10 narrows the host's gap by 0.03 eV (3%).", "The host was relaxed with its symmetry kept. On a coarser k-mesh that both codes took, VASP's gap with the supercell's PAW files differs from our DFT code's in HSE06 by −0.004 eV (−0.2%), and in DD-RSH-CAM by −0.016 eV (−1.1%).", "DD-RSH-CAM's share of exact exchange comes from the electronic permittivity in r²SCAN, and wasn't made self-consistent. Fitted to the screening in the random-phase approximation on r²SCAN's bands, its inverse range is 1.20 Å⁻¹.", "The search can still miss a lower structure. In 91 settled defects of a random sample, twelve further random starting structures at each charge that they held lowered the least energy at some Fermi level by over 0.1 eV in 11, in r²SCAN's first supercell. The median of those falls was 0.4 eV (17% of the gap), and the largest 1.9 eV. Counting unstable charges too, 27 of 424 states fell by over 0.1 eV. This record's values include no such further random structures.", "At a charge of +3, +1, 0 and −1, the stage with random starts replaced the search's earlier state, for a gain of under 0.5 eV. That earlier state didn't go on to any larger supercell or hybrid, where it could be the lower. ", "These energies are the first supercell's alone, at one k-point. ", "To scale any error here, 0.1 eV is 7.1% of this crystal's gap in HSE06. The tests and other runs of ours that the methods' notes cite mostly used earlier builds of the programs."], "on r²SCAN+rVV10": ["Aligned by the mean electrostatic potential, HSE06's valence-band top lies 0.24 eV below r²SCAN+rVV10's, and its conduction-band bottom 0.11 eV above r²SCAN+rVV10's, whose gap is 1.07 eV with the supercell's settings. Unless it is said below, a deep level stays put while those edges move, so its depth changes by that edge's shift.", "The charges' crossing (+2/0) lies 0.53 eV above the valence-band top. No negative state was found to be stable in the gap (though the crossing (0/−1) lies only 0.04 eV inside the conduction band).", "At a charge of +2, it has 1 P at 1.60 Å, and one P atom has moved 1.2 Å away from it. At a charge of 0, with two unpaired electrons and 65% of the atoms' spin on one C and one P, it has 1 P at 1.70 Å, and one P atom has moved 1.0 Å away from it. At a charge of +1 the defect has the localised electron. 33% of its orbital is on one P, with 15% on one C and 17% in all on two In nearby. The P's bond to C, of 1.60 Å, lengthens by 0.05 Å, and its 3 bonds to In, of 2.79 to 2.87 Å, change by between −0.19 and +0.20 Å. The P moves 0.42 Å relative to those neighbours.", "At a charge of −2 it or the atoms near it can rearrange, but the best such structure that was found misses being stable by 0.21 eV where it comes nearest: it has 2 P at 1.72 to 1.77 Å, and one P atom has moved 1.6 Å towards it.", "The following capture's numbers are only for information, and aren't settled, since the energy of one of its two charges isn't. At a charge of +1 the defect can capture a hole from the valence-band top, which frees 0.22 eV. The atoms then move, by 4.5 amu^½ Å in mass-weighted distance, and give 0.43 eV to phonons, which is more than that, so it gives off no light. Of that relaxation, 0.06 eV is the correction for the cell's size, mostly for the ions' polarisation beyond it. The motion and its forces are only those within the cell. By the forces that set off that motion, the phonons' mean energy is 49 meV, and so the Huang–Rhys factor is 8.8. The two states' parabolas cross 0.02 eV up, which is the classical barrier to capture without light. Any error in HSE06's gap passes into these energies.", "At a charge of +1 the electron is loosely trapped. In our tests such ones came out up to 1.1 eV deeper than in HSE06, so that charge's energy and levels aren't settled. That charge may be the lowest in mid-gap, so the energy there isn't settled.", "These numbers aren't settled, and are only for information. The charges that came out stable are +2, +1 and 0. With the Fermi level at the valence-band top, the formation energy came out at 3.80 eV at a charge of +1. A localised carrier's energy is from an orbital of the distorted cell without it, and moves with its band edge from r²SCAN to HSE06. Counted from the valence-band top, the runs put the level (+2/+1) at 0.23 eV and the level (+1/0) at 0.83 eV. In mid-gap the formation energy came out at 4.51 eV.", "The size correction reaches 1.9 eV, so the energy at a charge of +4 is less sure.", "The chemical potentials rest on energies at 0 K in r²SCAN+rVV10, by our DFT code, of the elements, the host and any competing phases, each relaxed within its symmetry and searched for lower magnetic states in small cells. Those phases were picked from lists of known and predicted crystals by earlier calculations and learned potentials' estimates, so one may have been missed. Unmeasured cells that seem to be only the host with a little of the guest weren't counted."], "on HSE06": ["Our DFT code then relaxed the perfect cell and nine of the defect's structures in HSE06, on the same lattice but without dispersion forces. The perfect cell's atoms hardly moved. The valence-band top is the perfect cell's highest level, moved by HSE06's step from its k-point to the true top, and the gap of 1.4 eV is HSE06's by our DFT code.", "At each structure's end our DFT code searched for a lower electronic state, with the net spin free. The atoms were held in that search, so it can miss a state that is lower only once they have moved. For the states that count it found none more than 0.03 eV lower.", "As the Fermi level rises through the gap, the defect's charge goes from +2 to +1, then 0. (+2/+1) lies 0.32 eV above the valence-band top and 1.09 eV below the conduction-band bottom. (+1/0) lies 0.83 eV above the valence-band top and 0.59 eV below the conduction-band bottom. No negative state was found to be stable in the gap (though the crossing (0/−1) lies only 0.03 eV inside the conduction band).", "Counting from the valence-band top, the study from r²SCAN+rVV10's energies, in the same gap, has (+2/+1) at 0.22 eV; (+1/0) unsettled at 0.83 eV. That study's energy at a charge of +1 isn't plain r²SCAN's, whose self-interaction tends to spread a carrier. The trapped electron's energy is taken from its orbital, as calculated in the same structure without that carrier. Not all of that study's levels are settled.", "At a charge of +2, it has 1 P at 1.60 Å, and one P atom has moved 1.2 Å away from it. At a charge of +1, with one unpaired electron and 45% of the atoms' spin on one C, it has 2 P at 1.75 Å and 1 In at 2.12 Å, and one In atom has moved 1.0 Å away from it. At a charge of 0, with two unpaired electrons and 62% of the atoms' spin on one C and one P, it has 1 P at 1.70 Å, and one P atom has moved 0.9 Å away from it.", "At a charge of +4 it can rearrange, but the best such structure that was found misses being stable by 0.28 eV where it comes nearest: it has 3 P at 1.80 Å.", "The defect's own relaxation in HSE06 gained 0.02 eV at +4, 0.09 eV at +3, 0.01 eV at +2, 0.02 eV at +1, 0.02 eV at 0, 0.03 eV at −1 and 0.02 eV at −2. With self-interaction taken out, the study in r²SCAN traps an electron 1.19 eV from the conduction-band bottom, at a charge of +1. Methods can differ by half an eV or more on such a carrier, even on one structure.", "At a charge of 0 the defect can capture a hole from the valence-band top, which frees 0.83 eV. The atoms then rearrange, by 14.4 amu^½ Å in mass-weighted distance, and give 0.41 eV to phonons, so the emission peaks at 0.42 eV. Of that relaxation, 0.05 eV is the correction for the cell's size, mostly for the ions' polarisation beyond it. The motion and its forces are only those within the cell. An atom moves by 1.5 Å or more, even to the nearest copy of the final structure. Any error in HSE06's gap passes into these energies. So this capture's relaxation probably includes a step from one well to another, which one pair of parabolas doesn't describe, and no phonon energy, Huang–Rhys factor, barrier or width is given. This hybrid's light, as it's calculated here, wasn't checked against measurement. This capture's relaxation rests on one k-point in the first supercell, and has no usable check on more. ", "The search can miss holes that are trapped on separate anions, and the hybrid was given a further start for them only where its notes say so, on one choice of atoms. So a state with several holes may lie lower than any here, by some tenths of an eV or more, which would move or add levels on the valence band's side."], "on DD-RSH-CAM": ["Our DFT code then relaxed the perfect cell and nine of the defect's structures in DD-RSH-CAM, on the same lattice but without dispersion forces. The perfect cell's atoms hardly moved. The valence-band top is the perfect cell's highest level, moved by DD-RSH-CAM's step from its k-point to the true top, and the gap of 1.5 eV is DD-RSH-CAM's by our DFT code. DD-RSH-CAM's share of exact exchange falls from 100% at short range to 10% at long range, which is the inverse of the crystal's electronic permittivity, and is half way between at 0.4 Å.", "At each structure's end our DFT code searched for a lower electronic state, with the net spin free. The atoms were held in that search, so it can miss a state that is lower only once they have moved. For the states that count it found none more than 0.03 eV lower.", "As the Fermi level rises through the gap, the defect's charge goes from +2 to +1, then 0. (+2/+1) lies 0.36 eV above the valence-band top and 1.09 eV below the conduction-band bottom. (+1/0) lies 0.91 eV above the valence-band top and 0.54 eV below the conduction-band bottom. No negative state was found to be stable in the gap (though the crossing (0/−1) lies only 0.03 eV inside the conduction band).", "Counting from the valence-band top, the study from r²SCAN+rVV10's energies, in HSE06's gap of 1.4 eV, has (+2/+1) at 0.22 eV; (+1/0) unsettled at 0.83 eV. That puts (+2/+1) 1.19 eV below HSE06's conduction-band bottom. That study's energy at a charge of +1 isn't plain r²SCAN's, whose self-interaction tends to spread a carrier. The trapped electron's energy is taken from its orbital, as calculated in the same structure without that carrier. Not all of that study's levels are settled.", "At a charge of +2, it has 1 P at 1.60 Å, and one P atom has moved 1.2 Å away from it. At a charge of +1, with one unpaired electron and 46% of the atoms' spin on one C, it has 2 P at 1.75 Å and 1 In at 2.12 Å, and one In atom has moved 1.0 Å away from it. At a charge of 0, with two unpaired electrons and 62% of the atoms' spin on one C and one P, it has 1 P at 1.70 Å, and one P atom has moved 0.9 Å away from it.", "At a charge of +4 it can rearrange, but the best such structure that was found misses being stable by 0.17 eV where it comes nearest: it has 3 P at 1.80 Å.", "The defect's own relaxation in DD-RSH-CAM gained 0.02 eV at +4, 0.06 eV at +3, 0.01 eV at +2, 0.01 eV at +1, 0.01 eV at 0, 0.02 eV at −1 and 0.02 eV at −2. With self-interaction taken out, the study in r²SCAN traps an electron 1.19 eV from the conduction-band bottom, at a charge of +1. Methods can differ by half an eV or more on such a carrier, even on one structure.", "At a charge of 0 the defect can capture a hole from the valence-band top, which frees 0.91 eV. The atoms then rearrange, by 14.3 amu^½ Å in mass-weighted distance, and give 0.43 eV to phonons, so the emission peaks at 0.48 eV. Of that relaxation, 0.05 eV is the correction for the cell's size, mostly for the ions' polarisation beyond it. The motion and its forces are only those within the cell. An atom moves by 1.5 Å or more, even to the nearest copy of the final structure. Any error in DD-RSH-CAM's gap passes into these energies. So this capture's relaxation probably includes a step from one well to another, which one pair of parabolas doesn't describe, and no phonon energy, Huang–Rhys factor, barrier or width is given. This hybrid's light, as it's calculated here, wasn't checked against measurement. This capture's relaxation rests on one k-point in the first supercell, and has no usable check on more. ", "The search can miss holes that are trapped on separate anions, and the hybrid was given a further start for them only where its notes say so, on one choice of atoms. So a state with several holes may lie lower than any here, by some tenths of an eV or more, which would move or add levels on the valence band's side."]}, "run_times": ["HSE06 single point, with a search for lower states, in our DFT code, 2 runs (54 to 55 atoms): 15 to 19 s each on one H200.", "HSE06 relaxation, with a search for lower states, in our DFT code, 10 runs (54 to 55 atoms): 12 to 23 s each on one H200.", "HSE06 band edges of the host in our DFT code (2 atoms): 5 s on 16 vCPUs (AMD EPYC).", "DD-RSH-CAM single point, with a search for lower states, in our DFT code, 2 runs (54 to 55 atoms): 18 to 30 s each on one H200.", "DD-RSH-CAM relaxation, with a search for lower states, in our DFT code, 10 runs (54 to 55 atoms): 14 to 50 s each on one H200.", "DD-RSH-CAM band edges of the host in our DFT code (2 atoms): 7 s on 16 vCPUs (AMD EPYC).", "HSE06 relaxation, with a search for lower states, in our DFT code (55 atoms): 498 s on 8 vCPUs (AMD EPYC).", "DD-RSH-CAM relaxation, with a search for lower states, in our DFT code (55 atoms): 509 s on 8 vCPUs (AMD EPYC).", "HSE06 single point of a reference in our DFT code (4 atoms): 16 s on 8 vCPUs (AMD EPYC).", "r²SCAN+rVV10 single point, with a search for lower states, in our DFT code, 4 runs (54 to 55 atoms): 35 to 91 s each on 8 vCPUs (AMD EPYC).", "r²SCAN+rVV10 single point of a reference in our DFT code (4 atoms): 4 s on 8 vCPUs (AMD EPYC)."]}